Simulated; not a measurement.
{"formula": "Ba5Bi2OTe", "space_group": "P4/mmm", "property": "band gap", "method": {"name": "HSE06, without phonons or spin–orbit coupling, but for the values that name the coupling", "program": "dft", "known_error": "In our tests on 56 compounds of Tl, Pb or Bi, HSE06 without spin–orbit coupling missed the measured gap by 0.5 eV on average, and was usually too wide."}, "notes": ["The change that spin–orbit coupling makes to the gap is from HSE06 made self-consistent with it.", "The gap with the coupling is the one to compare with measurement.", "In our tests on 16 gaps under 4 eV, HSE06 with the coupling was 0.2 eV narrower than measured on average, and it can be 1 eV narrower in an ionic crystal.", "The remaining notes are on the crystal's structure and ground state.", "The ground state's two gaps alone don't show whether spin–orbit coupling has inverted the bands."], "caution": "Some of these results are doubtful; see the notes after them.", "values": {"band_gap_eV": 0.96, "gap_type": "direct", "valence_top_at": "Γ", "conduction_bottom_at": "Γ", "least_direct_gap_eV": 0.96, "band_gap_with_spin_orbit_eV": 0.38, "least_direct_gap_with_spin_orbit_eV": 0.38}, "structure": {"cell": {"a": 5.224, "c": 12.808}, "sites": [["Ba", "1a", 0, 0, 0], ["Ba", "2e", 0, 0.5, 0.5], ["Ba", "2h", 0.5, 0.5, 0.2615], ["Bi", "2g", 0, 0, 0.2948], ["O", "1d", 0.5, 0.5, 0.5], ["Te", "1c", 0.5, 0.5, 0]], "relaxed_in": "r²SCAN+rVV10", "starting_structure": "a calculated one from the Alexandria database"}, "ground_state": {"method": "r²SCAN+rVV10", "program": "dft", "energy_above_hull_meV_per_atom": 32, "band_gap_eV": 0.73, "band_gap_with_spin_orbit_eV": 0.21, "magnetic_order": "none"}, "notes_on_the_results": {"notes": ["In so narrow a gap the coupling may have inverted the bands, which this calculation doesn't check."]}, "run_times": {"this_property": ["HSE06 single point with band energies, 3 runs (9 atoms): from 13 s (18 k-points, bands at 2 k-points) to 27 s (75 k-points, bands at 3 k-points) on 16 vCPUs (AMD EPYC), summing to 60 s.", "HSE06+SOC single point (9 atoms, 36 k-points): 92 s on 16 vCPUs (AMD EPYC).", "HSE06+SOC single point with band energies, 2 runs (9 atoms, 36 k-points, bands at 3 k-points): 1.9 to 2.0 min each on 32 vCPUs (AMD EPYC).", "Together these used 2.8 vCPU-hours."]}}